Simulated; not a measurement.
{"formula": "SrLaGe", "space_group": "Pnma", "property": "relaxed structure and formation energy", "method": {"name": "r²SCAN", "program": "dft", "known_error": "On alloys and other crystals with few anions or none in our tests, it missed measured formation enthalpies by 0.05 eV per atom and volumes by 1.5% on average. Its competing phases and elements may have used any of our builds. Put on one zero, their energies agreed within 0.13 meV per atom in nine of ten, but about one magnetic run in fifty ended in another state."}, "notes": ["A learned potential took the relaxation's first steps, and DFT finished it. No distortion of lower symmetry was looked for, except any that an order of spins or orbitals brings, so the crystal may be unstable against one.", "The hull is built from a list of measured and predicted phases of these elements, in the same method. Most of those were relaxed by a learned potential and then loosely by DFT, which in a few left the potential's cell as it was.", "The states at the Fermi level are averaged over about 0.1 eV.", "The formation energy is relative to fcc Sr (ferromagnetic in r²SCAN, unlike the real metal; the moments lower that metal by about 8 meV per Sr atom), double hcp La and diamond Ge.", "Our list of phases has no other structure of this formula, so none was compared.", "r²SCAN can give a metal moments that are too large, or that the real one lacks, and can choose the wrong order."], "structure": {"cell": {"a": 8.261, "b": 4.884, "c": 9.642}, "sites": [["Sr", "4c", 0.0344, 0.25, 0.1745], ["La", "4c", 0.14, 0.25, 0.5645], ["Ge", "4c", 0.2531, 0.25, 0.8764]], "relaxed_in": "r²SCAN", "before_relaxation": {"source": "a calculated one from the Alexandria database", "space_group": "Pnma", "cell": {"a": 8.317, "b": 4.927, "c": 9.54}, "sites": [["Sr", "4c", 0.0302, 0.25, 0.1715], ["La", "4c", 0.1407, 0.25, 0.5686], ["Ge", "4c", 0.2601, 0.25, 0.8802]]}}, "values": {"formation_energy_eV_per_atom": -0.643, "energy_above_hull_meV_per_atom": 87, "cohesive_energy_eV_per_atom": 3.84, "band_gap_eV": 0.0, "states_at_fermi_level_per_eV_per_atom": 0.27, "unenhanced_sommerfeld_coefficient_mJ_per_K2_per_mol_of_atoms": 0.64, "density_g_per_cm3": 5.11, "volume_Å3_per_atom": 32.42, "magnetic_order": "ferromagnetic", "kind_of_order_is_decided_in_this_method": true, "net_moment_μB_per_formula_unit": 0.99, "dimensions_of_bonding": 3, "is_polar": false, "nearest_neighbours_Å": {"La–Ge": 3.15, "Sr–Ge": 3.39}, "neighbours": {"Sr": "5 Ge (1 at 3.39, 2 at 3.44 and 2 at 3.58 Å), 6 La at 3.78 to 3.99 Å and 2 Sr at 4.20 Å", "La": "4 Ge (1 at 3.15, 2 at 3.17 and 1 at 3.25 Å), 2 La at 3.59 Å and 6 Sr at 3.78 to 3.99 Å", "Ge": "4 La (1 at 3.15, 2 at 3.17 and 1 at 3.25 Å) and 5 Sr (1 at 3.39, 2 at 3.44 and 2 at 3.58 Å)"}, "lowest_mixture_of_other_formulas": [{"formula": "La4Ge3", "space_group": "I-43d", "share_of_atoms": 0.583, "formation_energy_eV_per_atom": -0.974, "structure_is_by_analogy": true}, {"formula": "Sr2Ge", "space_group": "Pnma", "share_of_atoms": 0.25, "formation_energy_eV_per_atom": -0.649, "structure_is_from": "the Materials Project"}, {"formula": "Sr", "share_of_atoms": 0.167}], "energy_above_that_mixture_meV_per_atom": 87}, "notes_on_the_results": {"notes": ["It has no gap, as the valence and conduction bands overlap, by at least 0.37 eV."]}, "run_times": {"relaxation_and_ground_state": ["The learned potential PET-MAD, first guess at the structure, which DFT may not use (12 atoms): 11 s on 4 vCPUs (AMD EPYC).", "r²SCAN single point, 2 runs (12 atoms): 13 s (108 k-points, light settings) and 32 s (24 k-points, spin-polarised) on 4 vCPUs.", "r²SCAN single point, 17 runs (spin-polarised): from 6 s (12 atoms, 108 k-points, light settings) to 76 s (24 atoms, 64 k-points, light settings) on 16 vCPUs, summing to 5.7 min.", "r²SCAN relaxation, 2 runs (108 k-points, spin-polarised): 18 s (12 atoms, 6 steps) and 1.9 min (24 atoms, 5 steps) on 16 vCPUs (AMD EPYC).", "r²SCAN single point with band energies, 2 runs (12 atoms, 216 k-points, spin-polarised): 17 s (bands at 18 k-points) and 34 s (bands at 135 k-points) on 16 vCPUs (AMD EPYC).", "Together these used 2.4 vCPU-hours."]}}